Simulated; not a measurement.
{"formula": "V6W5Ru", "space_group": "Immm", "property": "Mössbauer parameters", "of": {"nucleus": "99Ru"}, "method": {"name": "r²SCAN", "program": "dft", "known_error": "In our tests its isomer shifts missed 11 measured ones by 0.06 mm/s on average, of a range of 1.9."}, "notes": ["The parameters are for atoms at rest. Velocities are for the γ ray of 89.4 keV. The coupling is eQVzz, for the excited level's tabulated quadrupole moment Q of +231 mb (Stone, IAEA, INDC(NDS)-0833, 2021).", "The isomer shift is against Ru metal, from the density at the nucleus by a straight line that is fitted to the measured shifts of 11 sites. Four of those are complex ions, which we calculated in salts of our own choice. We haven't compared this nucleus's calculated couplings with measured ones.", "Spin–orbit coupling is left out, which can move the gradients at and beside W. In our tests it moved some heavy elements' by next to nothing, and Bi's in Bi₂Se₃ by over half."], "caution": "Some of these results are doubtful; see the notes after them.", "values": {"sites": {"Ru": {"isomer_shift_mm_per_s": 0.12, "quadrupole_coupling_mm_per_s": 0.03}}}, "structure": {"cell": {"a": 4.319, "b": 6.107, "c": 12.944}, "sites": [["V", "4g", 0, 0.2511, 0], ["V", "8l", 0, 0.2493, 0.3342], ["W", "2b", 0, 0.5, 0.5], ["W", "4i", 0, 0, 0.1663], ["W", "4j", 0.5, 0, 0.3336], ["Ru", "2c", 0.5, 0.5, 0]], "relaxed_in": "r²SCAN", "starting_structure": "a calculated one from the Alexandria database"}, "ground_state": {"method": "r²SCAN", "program": "dft", "energy_above_hull_meV_per_atom": 18, "magnetic_order": "none"}, "notes_on_the_results": {"notes": ["At Ru, a coarser mesh of k-points changes the quadrupole coupling by 0.01 mm/s.", "So its gradient, in 10²¹ V/m², isn't given as a value: Vzz = +0.37 along b and η = 0.28.", "By Löwdin's projections, Ru's d orbitals hold 7.29 electrons, and dxy + dx²−y² − (dxz + dyz)/2 − dz² is 0.00, with z along the axis of Vzz. These counts move charge from anions to cations, so they compare only between sites with like neighbours, and to about 0.03 electron. A positive imbalance makes Vzz more positive, but uneven p orbitals, which aren't counted, often outweigh it."]}, "run_times": {"this_property": ["r²SCAN single point with electric field gradients, 2 runs (12 atoms): 11 s (540 k-points) and 15 s (1,125 k-points) on 16 vCPUs (AMD EPYC).", "r²SCAN single point (12 atoms, 540 k-points): 14 s on 16 vCPUs (AMD EPYC).", "Together these used 11 vCPU-minutes."]}}